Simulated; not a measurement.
{"formula": "SrNiPtAl5", "space_group": "Imm2", "property": "optical response and colour of a metal", "method": {"name": "r²SCAN", "program": "dft", "known_error": "In our tests on 21 metals, its reflectance near 633 nm missed the measured one by 4 percentage points in the median, but by 19 to 28 in copper, TiN and AuAl₂, and in an earlier test by 38 in VN."}, "notes": ["The spectrum is that of independent particles, without local fields or spin–orbit coupling. The free electrons' damping isn't calculated, but taken as 0.1 eV. The transitions between bands are smeared by 0.1 eV, and their lifetimes, which would smooth peaks and dips, are left out.", "A reflectance is a flat surface's at normal incidence, and the colour is that of its mirror reflection in daylight. They and ε are means over polarisations. The film is free-standing and has that mean ε, and the sunlight is AM1.5G. The sphere is far smaller than the wavelength, and a value for a range is a mean over photon energy.", "The lowest plasmon is taken as the first energy at which ε₁ rises through zero with an ε₂ under 2, or under 5 if that zero is sharp. The strongest peak of energy loss can lie far higher. Over 8 eV ε₁ often grazes zero, so the plasmon can be many eV wide, and another zero could have counted. Its energy hasn't been tested against measurement."], "structure": {"cell": {"a": 4.054, "b": 7.216, "c": 9.961}, "sites": [["Sr", "2a", 0, 0, 0], ["Ni", "2b", 0, 0.5, 0.2359], ["Pt", "2b", 0, 0.5, 0.7677], ["Al", "2b", 0, 0.5, 0.0092], ["Al", "4d", 0, 0.1824, 0.6631], ["Al", "4d", 0, 0.1965, 0.3401]], "relaxed_in": "r²SCAN", "starting_structure": "a calculated one from the Open Quantum Materials Database"}, "values": {"unscreened_plasma_energy_of_free_electrons_eV": 4.69, "least_unscreened_plasma_energy_over_polarisations_eV": 4.18, "polarisation_of_plasmon_and_onset": "along a", "lowest_plasmon_eV": 14.68, "interband_onset_eV": null, "reflectance_percent": {"450 nm": 54, "550 nm": 51, "633 nm": 54, "650 nm": 55}, "permittivity_at_633_nm": {"ε1": -2.3, "ε2": 18}, "interband_ε2": {"0.5 eV": 42, "0.75 eV": 38, "1 eV": 36, "1.25 eV": 32, "1.5 eV": 21, "2 eV": 17, "3 eV": 13, "5 eV": 6.3}, "plasmonic_quality_−ε1/ε2_at_633_nm": 0.13, "colour_CIELAB": {"L*": 77, "a*": 3, "b*": -1, "C*": 3}, "sunlight_absorbed_by_an_opaque_piece_percent": 40, "daylight_through_a_10_nm_film_percent": 27, "width_of_hyperbolic_range_eV": 0.0, "absorption_of_a_small_sphere_in_water_um2_per_um3": {"400 to 700 nm": 17, "700 to 1350 nm": 5.3}, "mean_interband_ε2_from_800_to_2500_nm": 34}, "ground_state": {"method": "r²SCAN", "program": "dft", "energy_above_hull_meV_per_atom": 26, "magnetic_order": "none"}, "notes_on_the_results": {"notes": ["The free electrons' plasma energy is 4.69 eV (5.5 along a, 4.2 along b and 4.3 along c). The plasmon is given for light polarised along a, where the crystal conducts best. That polarisation's ε₁ first rises through zero at 2.04 eV, but with an ε₂ of 11 that is too damped to count as a plasmon. The lowest zero that is sharp, or has little loss, is the plasmon at 14.68 eV.", "For light polarised along a, the ε₂ of the transitions between bands is already over 1 at 0.3 eV, the lowest energy that is looked at, so no onset is given. A clear window, in which it stays under 1 just above the plasmon, is looked for only where the plasmon lies under 5 eV.", "At 633 nm, depending on the polarisation, it reflects 48% along a, 58% along b and 57% along c, a contrast of 10 points.", "The absorption of a small sphere of it in water has no strong, clear peak between 0.5 and 5 eV, but rises to 85 μm² per μm³ by 5 eV. The sphere's plasmon needs ε₁ near −3.5 and a small ε₂.", "From 0.95 eV to 1.95 eV, ε₁ is negative for one polarisation and positive for another, and that is the widest of several such stretches. But to count as hyperbolic it has to be larger in size than ε₂ in both, and no such range is 0.05 eV wide. Within that stretch it comes nearest at 1.12 eV, where ε is −17 + 44i along a, −12 + 38i along b and 5.0 + 27i along c."]}, "run_times": {"this_property": ["r²SCAN single point with independent-particle optics (8 atoms, 432 k-points, 216-point k-mesh for the optics, 90 bands, k·p interpolation between the k-points): 81 s on 4 vCPUs (AMD EPYC)."]}}